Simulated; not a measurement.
{"formula": "PuBr2Cl6", "space_group": "C2/c", "property": "effective masses", "method": {"name": "r²SCAN+rVV10 without spin–orbit coupling or phonons, as the bare bands' conductivity masses, averaged over each edge's carriers at 300 K", "program": "The DFT code and BoltzTraP2 26.3.1"}, "notes": ["A carrier's mass is the harmonic mean over directions.", "The distance to the next band is the least at one k-point, among the states within 0.1 eV of the edge.", "A density-of-states mass is that of one band with both spins which would hold as many carriers.", "The moments are held in their order, which a real crystal may have lost at 300 K. Another order, even of nearly the same energy, can halve or double a heavy mass.", "Values are capped at 50 mₑ. A heavier mass is only rough, and the interpolation's noise can make it far too light.", "In reality an actinide's 5f bands are much changed by spin–orbit coupling and by correlation, which are left out, so the figures for any edge that is made of them are only a rough guide.", "The remaining notes are on the crystal's structure and ground state.", "A partly filled 5f shell has several states in r²SCAN, and a calculation can end in one that is up to 0.1 eV per atom above the lowest, with another gap and another ranking of the magnetic orders.", "r²SCAN puts the filled 5f levels of plutonium too high and the empty ones too low, so the real gap may be much wider than r²SCAN's, as it was by 1.5 to 2 eV in our tests of three dioxides.", "r²SCAN+rVV10 can choose the wrong magnetic order, or give one to a crystal that really has none."], "caution": "Some of these results are doubtful; see the notes after them.", "values": {"electron_mass_mₑ": 39, "electron_masses_by_direction_mₑ": {"at 4° from c": 16, "at 4° from the normal to the bc plane": "over 50", "along b": "over 50"}, "electron_density_of_states_mass_mₑ": 10, "effective_density_of_conduction_states_at_300_K_per_cm3": 8.1e+20, "conduction_bottom_at": "Γ", "distance_to_the_next_conduction_band_of_its_spin_eV": 0.0, "distance_to_the_conduction_bottom_of_the_other_spin_eV": 1.12, "hole_mass_mₑ": 4.3, "hole_masses_by_direction_mₑ": {"along c": 1.5, "normal to the bc plane": 47, "along b": "over 50"}, "hole_density_of_states_mass_mₑ": 5.8, "effective_density_of_valence_states_at_300_K_per_cm3": 3.5e+20, "valence_top_at": "Γ", "distance_to_the_next_valence_band_of_its_spin_eV": 0.17, "distance_to_the_valence_top_of_the_other_spin_eV": 0.0}, "structure": {"cell": {"a": 13.13, "b": 12.013, "c": 7.223, "beta": 98.28}, "sites": [["Pu", "4e", 0, 0.0872, 0.25], ["Br", "8f", 0.1353, 0.4984, 0.1593], ["Cl", "8f", 0.1044, 0.0738, 0.9588], ["Cl", "8f", 0.1205, 0.2254, 0.4139], ["Cl", "8f", 0.1334, 0.3691, 0.91]], "relaxed_in": "r²SCAN+rVV10", "starting_structure": "a calculated one from the Alexandria database"}, "ground_state": {"method": "r²SCAN+rVV10", "program": "dft", "energy_above_hull_meV_per_atom": 62, "magnetic_order": "ferromagnetic", "kind_of_order_is_decided_in_this_method": false}, "notes_on_the_results": {"notes": ["Electrons, whose edge lies at Γ: 15.5 mₑ at 4° from c, 150 at 4° from the normal to the bc plane and 180 along b, with a harmonic mean of 39.1. Their density-of-states mass, that of one band with both spins which would hold as many carriers as all their valleys do, is 10.2 mₑ. At the edge's own wavevector, the next band of its spin lies 0.22 eV higher. Among the states within 0.1 eV of the edge, that vertical distance falls to zero. The other spin's edge lies about 1.12 eV higher.", "Holes, whose edge lies at Γ: 1.50 mₑ along c, 47.2 normal to the bc plane and 68 along b, with a harmonic mean of 4.27. Their density-of-states mass, that of one band with both spins which would hold as many carriers as all their valleys do, is 5.84 mₑ. At the edge's own wavevector, the next band of its spin lies 0.30 eV lower. Among the states within 0.1 eV of the edge, that vertical distance falls to about 0.17 eV. The other spin's edge lies at about the same level.", "The gap of these bands, 0.51 eV, is well under HSE06's, 1.57, so their edges may be other states than the real ones, or have other shapes.", "The interpolation failed our checks on a uniform k-mesh of 108 points, so these masses are from one of 288, with any finer points near the band edges.", "The remaining notes are on the crystal's structure and ground state.", "The ground state's moments on plutonium are the spins alone, without the orbital moments that spin–orbit coupling brings. The real moments on plutonium, and their order, may be quite different, or they may vanish.", "The magnetic order is undecided, since the lowest states are too close to rank with confidence."], "on_the_method": {"known_error": "We have no test on magnets or on bands as narrow as its electrons' and holes', whose masses depend strongly on the functional, and whose real carriers often hop as small polarons."}}, "run_times": {"this_property": ["r²SCAN+rVV10 single point with band energies, 10 runs (18 atoms, 80 k-points, spin-polarised): from 2.1 min (bands at 34 k-points) to 5.6 min (bands at 320 k-points) on 16 vCPUs (Intel Xeon), summing to 34 min.", "BoltzTraP2, band interpolation and Boltzmann transport, 2 runs (18 atoms, 13 bands): 5 s (212 irreducible k-points) and 9 s (842 irreducible k-points) on 4 vCPUs (AMD EPYC).", "Together these used 9.2 vCPU-hours."]}}